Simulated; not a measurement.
{"formula": "Ti6PtSb2", "space_group": "P-62m", "property": "Mössbauer parameters", "of": {"nucleus": "121Sb"}, "method": {"name": "r²SCAN", "program": "dft", "known_error": "In our tests its isomer shifts missed 16 measured ones by 0.5 mm/s on average, and its quadrupole couplings missed 83 measured ones of various elements, three of them Sb's, by 10% in the median."}, "notes": ["The parameters are for atoms at rest. Velocities are for the γ ray of 37.13 keV. The coupling is eQVzz, for the ground level's tabulated quadrupole moment Q of −543 mb (Stone, IAEA, INDC(NDS)-0833, 2021).", "The isomer shift is against InSb, from the density at the nucleus by a straight line that is fitted to the measured shifts of 16 sites. In our tests that line put InSb itself at +0.47 mm/s, and not at zero. How well it ranks similar crystals hasn't been tested.", "Spin–orbit coupling is left out, which can move the gradients at and beside Pt and Sb. In our tests it moved some heavy elements' by next to nothing, and Bi's in Bi₂Se₃ by over half."], "structure": {"cell": {"a": 7.347, "c": 3.481}, "sites": [["Ti", "3f", 0.4012, 0, 0], ["Ti", "3g", 0.7472, 0, 0.5], ["Pt", "1a", 0, 0, 0], ["Sb", "2d", "1/3", "2/3", 0.5]], "relaxed_in": "r²SCAN", "starting_structure": "a calculated one from the Alexandria database"}, "values": {"sites": {"Sb": {"isomer_shift_mm_per_s": 2.16, "quadrupole_coupling_mm_per_s": -2.84, "Vzz_1e21_V_per_m2": 6.47, "asymmetry": 0, "Vzz_axis": "along c"}}}, "ground_state": {"method": "r²SCAN", "program": "dft", "energy_above_hull_meV_per_atom": 29, "magnetic_order": "none"}, "notes_on_the_results": {"notes": ["By Löwdin's projections, Sb's valence shell holds 1.53 s and 3.89 p electrons, of which the p orbital along the axis of Vzz holds 1.24 electrons, and the two across it 1.32 each on average. These counts move charge from anions to cations, so they compare only between sites with like neighbours, and to about 0.03 electron. In our tests an imbalance of under 0.2 electron followed the gradient poorly. In a few test crystals an s electron was worth about −19 mm/s of shift, and a p electron +1."]}, "run_times": {"this_property": ["r²SCAN single point with electric field gradients (9 atoms, 2,783 k-points): 14 s on 16 vCPUs (AMD EPYC).", "r²SCAN single point with electric field gradients (9 atoms, 1,458 k-points): 41 s on 4 vCPUs (AMD EPYC).", "r²SCAN single point (9 atoms, 686 k-points): 33 s on 4 vCPUs (AMD EPYC).", "Together these used 8.7 vCPU-minutes."]}}